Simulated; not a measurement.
{"property": "adsorption energy", "adsorbate": "CF4", "adsorbate_name": "carbon tetrafluoride", "adsorbate_formula": "CF4", "surface": "bare anatase TiO₂(101)", "series": ["Adsorption of the fluoromethanes on bare anatase TiO₂(101), changing the number of F", "Adsorption of the fluorocarbons on bare anatase TiO₂(101), changing the carbon frame", "Adsorption of CFx on bare anatase TiO₂(101), changing the number of F", "Adsorption of compounds of C on bare anatase TiO₂(101), changing the ligands", "Adsorption of the compounds MF4 on bare anatase TiO₂(101), changing the central atom M", "Adsorption of CF4 on bare oxides, changing the oxide"], "definition": "The energy of the slab with one adsorbate, less those of the relaxed clean slab and the free adsorbate, so that a negative one means binding. It has no zero-point, thermal or spin–orbit term.", "method": "Plane-wave PAW DFT, with a dipole correction and Gaussian smearing of 0.01 eV, extrapolated to none. r²SCAN+rVV10 relaxed the slabs at a cutoff of 570 eV with the Γ point. rev-vdW-DF2, RPBE-D3, HSE06-D3 and ωB97M-V are self-consistent single points on those structures, at 510 eV (570 for ωB97M-V). D3 is the dftd3 library's, with zero damping for RPBE and Becke–Johnson damping for HSE06. The free adsorbate is in a box, at Γ. The DFT code's cutoffs are the middle of a smooth edge, and its single points have its search for lower electronic states. The slab's runs have no spin, and that with the adsorbate was tested for a magnetic state.", "slab": "The slab was cut from the bulk crystal, with 4 corrugated layers, of which the lowest is held. Its back is bare and relaxed. Its cell has 96 O and 48 Ti, and one adsorbate on one side, which is 0.86 per nm².", "search": "The learned potential PET-MAD with D3 and another learned potential proposed poses from 208 starts and 48 further moves. DFT took a few steps in 10 trials, and went on to relax 4. The search was for the whole molecule, and didn't look for its reactions, whose products may lie much lower. Starts were put in contact, so a barrier may lie between the gas and a structure here.", "known_errors": "Against 25 measured energies of small molecules on bare MgO, TiO₂ and ZnO, r²SCAN+rVV10 passed our check. It missed them by 0.12 eV on average (20% of their mean), always binding too strongly, and changes between like cases by 0.08 eV (23%). The other methods' errors in the energies were 9% in rev-vdW-DF2, 17% in RPBE-D3, 24% in HSE06-D3 and 19% in ωB97M-V. None of those adsorbates had F, so this case counts as unchecked. In 76 adsorptions of molecules on silicon and, less often, its oxide and nitride, mostly weak ones, the mean differences from our values corrected to CCSD(T) were 8% (0.05 eV) for r²SCAN+rVV10, 10% for rev-vdW-DF2, 12% for ωB97M-V, 15% for RPBE-D3 and 17% for HSE06-D3. In 70 random cases, two searches that were at least as thorough as this one differed by over 0.05 eV in five (by up to 1.2 eV, or about 50%), and in a sixth only one of them found a minimum with the molecule whole. So a lower structure is missed in a few per cent or more. In 25 cases, 1.3 to 2 times the area moved the energy by 0.02 eV on average (1%), and 0.19 at most. In 27 cases on nine crystalline faces, a slab half as thick again moved it by 0.01 eV on average (1%) and 0.08 at most, but on rutile TiO₂(110) the thickness moved it by up to 0.3 eV (12%).", "adsorption_energy_eV": {"r²SCAN+rVV10": -0.33, "rev-vdW-DF2": -0.2, "RPBE-D3": -0.12, "HSE06-D3": -0.22, "ωB97M-V": -0.3}, "agreement": "The 5 functionals agree on the sign. They span 0.21 eV, or 64% of r²SCAN+rVV10's value.", "in_r²SCAN+rVV10": {"geometry": {"about": "A bond here is a distance within 0.4 Å of the sum of two covalent radii, or 0.3 Å with H.", "binding": "1 of its F is bonded to 1 Ti of the surface.", "bonds_to_the_surface": {"adsorbate F (which had bonds to 1 C) to surface Ti (which had bonds to 5 O)": {"ang": [2.53], "bond_index_ICOBI": [0.08]}}, "height_of_its_lowest_F_over_the_outermost_O_ang": 1.51, "its_most_changed_bonds_free_and_adsorbed_ang": {"C–F": [[1.324, 1.354], [1.324, 1.314], [1.324, 1.315], [1.324, 1.317]]}, "largest_move_in_the_slab_but_for_H_ang": {"Ti": 0.03}, "shortest_distance_to_its_periodic_images_ang": 8.15}, "parts_of_the_energy_eV": {"straining_the_slab": 0.01, "straining_the_adsorbate": 0.02, "joining_the_two_in_those_shapes": -0.36}, "rVV10's_term_within_the_whole_eV": -0.18, "bader_charges_e": {"net_on_the_adsorbate's_atoms": -0.01, "at_its_closest_bonds_before_and_after": {"adsorbate F (which had bonds to 1 C)": [-0.66, -0.68], "surface Ti (which had bonds to 5 O)": [2.29, 2.31]}}, "dipole_of_the_free_adsorbate_debye": 0.0, "shift_of_the_vacuum_level_on_adsorption_eV": -0.22, "vibrations": {"about": "Harmonic and unscaled. The slab is fixed but for atoms bonded to the adsorbate (unless 6.5 or more times as heavy as their partner), so some modes are partly the slab's. The zero-point change is with all of it fixed. The adsorbed list has only modes with over 12% of their kinetic energy on the adsorbate. Modes against the surface are rough, and those under 100 cm⁻¹ aren't listed.", "free_per_cm": [1242, 1238, 1238, 901, 623, 623, 623, 429, 429], "adsorbed_per_cm": [1268, 1264, 1153, 893, 626, 619, 616, 436, 426, 104], "change_of_zero_point_energy_on_adsorption_eV": 0.02}, "other_relaxed_structures": [{"binding": "Its F is near enough to the surface's Ti for a long or partial bond.", "closest_bonds": ["adsorbate F (which had bonds to 1 C) to surface Ti (which had bonds to 5 O), 2.58 Å"], "energy_from_the_same_zero_eV": -0.32}], "structure": {"about": "In Å, from the slab's nearest atom, with z along the outward normal.", "cell_ang": [[11.325, 0.0, 0.0], [0.0, 10.247, 0.0], [0.0, 0.0, 30.0]], "adsorbate": ["C 0.98 -0.75 3.31", "F 1.47 0.46 3.19", "F 0.40 -0.90 4.48", "F 0.03 -0.94 2.35", "F 1.93 -1.64 3.15"], "nearest_atoms_of_the_slab": ["Ti 0.00 0.00 0.00", "O 1.90 -0.50 0.19", "O -1.89 -0.50 0.19", "O 0.00 1.62 0.85", "O 1.88 -3.52 0.84", "O 0.00 -1.95 -0.58", "O 3.77 1.60 0.85", "O -1.88 -3.52 0.84", "Ti 1.89 -2.34 -0.58", "Ti -1.88 -2.34 -0.57"]}}, "orbital_levels_from_the_vacuum_eV": {"about": "A thin slab's edges differ from a thick crystal's, and may be those of either face. An empty level within 1.2 eV of the vacuum is left out.", "r²SCAN+rVV10": {"clean_slab_over_the_whole_zone": {"highest_filled": -7.73, "lowest_empty": -4.96}, "free_adsorbate": {"highest_filled": -10.92}, "clean_slab_on_the_mesh": {"highest_filled": -7.85, "lowest_empty": -4.96}, "with_the_adsorbate_on_the_mesh": {"highest_filled": -7.63, "lowest_empty": -4.75, "shares_of_those_on_the_adsorbate": [0.0, 0.0]}}, "HSE06": {"clean_slab_over_the_whole_zone": {"highest_filled": -8.46, "lowest_empty": -4.55}, "free_adsorbate": {"highest_filled": -12.25}, "clean_slab_on_the_mesh": {"highest_filled": -8.58, "lowest_empty": -4.55}, "with_the_adsorbate_on_the_mesh": {"highest_filled": -8.37, "lowest_empty": -4.34, "shares_of_those_on_the_adsorbate": [0.0, 0.0]}}}, "runs_below": "They are those on the slab with its adsorbate, and any that ran out of memory. The references' had like inputs, and are left out with their warnings. The first steps were stopped after six on purpose, which the DFT code can call a failure.", "run_times": ["relaxations with a learned potential, and not DFT (149 atoms): 14 s on one shared H100.", "search for poses with the learned potential PET-MAD-S 1.6.0 and D3 (149 atoms): 1,814 s on 16 vCPUs (AMD EPYC).", "r²SCAN+rVV10 first steps from several poses in the DFT code, 3 runs (149 atoms): 257 to 530 s each on 8 vCPUs (AMD EPYC).", "r²SCAN+rVV10 relaxation, 3 runs (149 atoms): 42 to 218 s each on 8 vCPUs (AMD EPYC).", "r²SCAN+rVV10 forces at displaced structures, for vibrations, in the DFT code (149 atoms): 1,358 s on 8 vCPUs (AMD EPYC).", "r²SCAN+rVV10 single point, 2 runs (149 atoms): 225 to 291 s each on 8 vCPUs (AMD EPYC).", "rev-vdW-DF2 and RPBE single points (149 atoms): 48 s on 8 vCPUs (AMD EPYC).", "HSE06 single point (149 atoms): 22 s on one H200.", "ωB97M-V single point (149 atoms): 30 s on one H200."]}